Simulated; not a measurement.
{"formula": "Nd2NCl3", "space_group": "Pbcn", "property": "surface energy and band edges", "of": {"face": "(1 1 0)", "termination": "half a plane of Cl, with Cl at 0.87 Å beneath it as cut"}, "method": {"name": "r²SCAN on a slab, with HSE06 for the band edges that are marked so", "program": "our DFT code", "known_error": "In our tests on ten faces, ionisation energies were on average 0.4 eV off in HSE06 and 0.8 in r²SCAN, and up to 1.1 and 1.7 too low (MgO), and seven faces' affinities 0.3 and 0.4 eV off on average, and up to 0.9 and 1.2; the surface energy is untested."}, "notes": ["The band edges are the crystal's own, and leave out the face's states in the gap.", "The cut leaves half of one plane on each side, and a face that ends in a whole plane can have very different values.", "The cut breaks 12.6 Nd–Cl (2.94 to 3.01 Å) bonds per nm², for the two new faces together.", "The band edges leave out the 4f levels of Nd, which may really lie in the gap and set the ionisation energy or the affinity.", "The slab is bare and stoichiometric. A learned potential (PET-OMat) chose its cut and starting positions, from which r²SCAN relaxed it, with its middle held. A reconstruction may have been missed.", "The remaining notes are on the crystal's structure and ground state.", "Nd is calculated as trivalent, with its 4f electrons held in the core, so their moment and levels are left out. Its PAW file is pslibrary's, regenerated with an added f projector that was set by agreement with VASP.", "The gap in r²SCAN is usually too narrow, but the 4f levels that are left out, above all Pr's and Tb's, can really lie inside a wide gap, and make the real one narrower still."], "caution": "The crystal's structure or ground state is in some doubt; see the notes after the results.", "structure": {"cell": {"a": 13.475, "b": 6.88, "c": 6.273}, "sites": [["Nd", "8d", 0.0921, 0.1759, 0.0058], ["N", "4c", 0, 0.9925, 0.25], ["Cl", "4c", 0, 0.5017, 0.25], ["Cl", "8d", 0.2173, 0.1418, 0.3991]], "relaxed_in": "r²SCAN", "starting_structure": "a calculated one from the Materials Project", "slab": {"atoms": 72, "thickness_A": 18.4, "surface_cell": {"a": 6.27, "b": 15.13, "gamma": 90.0}}}, "values": {"surface_energy_J_per_m2": 0.37, "ionisation_energy_eV": 6.29, "electron_affinity_eV": 2.54, "ionisation_energy_hse06_eV": 6.77, "electron_affinity_hse06_eV": 2.32, "gap_at_face_eV": 3.57, "empty_surface_states_below_conduction_bottom_eV": 0.19, "tensile_surface_stress_averaged_over_directions_N_per_m": 0.2, "outer_atoms_move_out_from_slab_middle_A": {"Cl": -0.21}}, "ground_state": {"method": "r²SCAN", "program": "our DFT code", "energy_above_hull_meV_per_atom": 0, "magnetic_order_without_4f_moments": "none"}, "notes_on_the_results": {"notes": ["Another cut of this face gives 0.39 J/m².", "The remaining notes are on the crystal's structure and ground state.", "Learned potentials relaxed some other structures of this formula and put them higher, and DFT didn't calculate them, so one may still be lower."]}, "run_times": {"this_property": ["The learned potential PET-OMat, first guess at the structure, which DFT may not use (24 atoms): 11 s on 4 vCPUs (AMD EPYC).", "The learned potential PET-OMat, screening and relaxations of candidate slabs, 3 runs (at most 128 atoms): from 1.8 min (1 face) to 8.4 min (14 faces) on 16 vCPUs, summing to 12 min.", "Our DFT code, r²SCAN relaxation in a fixed cell, 8 runs (cell with vacuum): from 19 s (24 atoms, 9 k-points, 5 steps) to 62 s (72 atoms, 6 k-points, 6 steps) on 16 vCPUs (AMD EPYC), summing to 5.4 min.", "Our DFT code, r²SCAN single point, 7 runs: from 23 s (24 atoms, 4 k-points, cell with vacuum) to 44 s (48 atoms, 2 k-points, cell with vacuum) on 4 vCPUs (AMD EPYC), summing to 3.9 min.", "Our DFT code, r²SCAN single point, 8 runs (cell with vacuum): from 8 s (48 atoms, 2 k-points) to 80 s (72 atoms, 8 k-points) on 16 vCPUs, summing to 5.0 min.", "Our DFT code, r²SCAN single point with band energies, 4 runs (cell with vacuum): from 43 s (48 atoms, 12 k-points, bands at 16 k-points) to 88 s (72 atoms, 8 k-points, bands at 17 k-points) on 16 vCPUs (AMD EPYC), summing to 4.4 min.", "Our DFT code, r²SCAN single point with band energies, 2 runs (24 atoms, bands at 1 k-point): 14 s (8 k-points) and 18 s (18 k-points) on 4 vCPUs (AMD EPYC).", "Our DFT code, HSE06 single point with band energies (24 atoms, 8 k-points, bands at 3 k-points): 2.2 min on 16 vCPUs (AMD EPYC).", "Our DFT code, HSE06 single point, 4 runs (cell with vacuum): from 2.3 min (24 atoms, 4 k-points) to 37 min (48 atoms, 2 k-points) on 16 vCPUs, summing to 72 min.", "Together these used 27 vCPU-hours.", "These runs were for 4 cuts of its faces together."]}}